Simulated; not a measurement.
{"step": "Mo(NH2)I* → Mo(NH)I* + H*", "face": "β-Mo₂N(001)", "about": "Part of a network of reactions for the thermal atomic layer deposition of Mo2N on itself. The slab was cut from the crystal at rev-vdW-DF2's lattice (a = 4.244, c = 7.987 Å), and is 10.3 Å thick, with its lowest 67% of atoms held and Mo and N outermost. In rev-vdW-DF2 it had the lowest surface energy of 12 endings with the film's own formula, of 8 low-index faces that aren't polar, each in its smallest cell. In rev-vdW-DF2's tests of this slab with Cl, CO and an adatom, a finer k-mesh than the energies' moved an energy of adsorption by up to 0.03 eV (1.3%), a wider cell (where the site was the same) by 0.01 eV (0.4%), and more held layers by 0.01 eV (0.6%), where the percentages are of those energies' mean size. In rev-vdW-DF2 3.5% of the bulk crystal's phonon modes are imaginary, down to 125i cm⁻¹, so it may distort, though this slab didn't. By that functional's static energies this ending would take up more N wherever the film is stable, so a lone fragment here binds to a face that would probably be partly covered. Vibrations are taken on a rigid slab, so by the reduced mass the stretch of a bond to one of its N, other than H's, can be a quarter or more too low. The film is taken to be this form of the crystal, though it may grow in another, or be amorphous.", "method": "Plane-wave PAW DFT in our DFT code. rev-vdW-DF2 made the structures and vibrations, from starts that learned potentials proposed, and r²SCAN+rVV10, optB88-vdW and RPBE are single points on those structures. optB88-vdW is close kin to rev-vdW-DF2, so their agreement shows little, and RPBE has no dispersion, so it binds large fragments too weakly. A star marks what is adsorbed. Each fragment is alone in its cell on a clean face, where a film that grows is crowded and rough. Energies are electronic, with no zero-point energy unless they say so. The slab is Mo72N36, with its lowest 72 atoms held, in a cell of 1.08 nm² by 25 Å, with a dipole correction. Its k-mesh is 2×2 shifted for structures and 3×3 shifted for energies, which are extrapolated from a Gaussian smearing of 0.2 eV. Each energy had a search for lower electronic states. rev-vdW-DF2's also tested for a magnet, and the other methods have spin only where it found one. Wavenumbers are with the slab held still, so by the reduced mass the stretch of a bond to one of its atoms is too low, by up to about half where that atom is much the lighter. Reactants and products are each at their lowest found, and apart, from runs that aren't among those timed here. Atoms count as bonded within 1.22 times the sum of their covalent radii plus 0.1 Å, and hollows of different stacking aren't told apart.", "search": "The learned potential PET-MAD began 18 scans and 40 guesses with the bonds half made, and refined the lowest, which it also tried at 24 other places. Another learned potential climbed from 32 copies of the lowest tops. DFT tried 2 of the lowest paths, and a lower one may exist. Moves between sites and conformers are taken to be faster than the step. One calculator jumped between all these structures, which is the likely cause of any warning on its trajectory's energy.", "known_errors": ["Against 15 barriers of small molecules on Ru, Rh, Ir and NiAl, derived from measurements (three are those of functionals that match molecular beams, one of them RPBE), the mean absolute error was 0.41 eV (46% of the mean size) in rev-vdW-DF2, 0.50 (55%) in r²SCAN+rVV10, 0.35 (39%) in optB88-vdW and 0.16 (18%) in RPBE. On average rev-vdW-DF2 put the 7 from the gas 0.56 eV (77%) too low, the 5 splittings on the surface 0.29 eV (31%) too low and the 3 recombinations 0.28 eV (22%) too high. In rev-vdW-DF2, 29 differences between them of over 0.2 eV (0.87 on average) were 58% off, and 86% had the right sign. So rev-vdW-DF2 missed our pass mark (0.2 eV and 25%, with differences under 50% off and 85% right in sign). RPBE met it. Trends between faces are barely tested. No measured case had a halogen, a precursor or a large ligand, or was on Mo or a silicide.", "In all 26 whole reactions that were checked against tabulated enthalpies (of metal halides, carbonyls and RuO₄), all four methods put the way from the gaseous precursor to the film too far uphill, by a mean 1.6 to 1.9 eV a molecule (47% to 57% of the mean size). Their spread doesn't show this error, and how it's shared among the steps is unknown.", "A random 162 steps were searched again on PET-MAD alone, about three times as hard and from another seed. In rev-vdW-DF2 its top was over 0.1 eV lower (about 14% of a typical barrier) in 24, and that much higher in 11. Only 10 of the lower ones were converged saddles that lead to the products, and those were at most 0.5 eV lower.", "As a test of the program alone, VASP made r²SCAN+rVV10 single points on the same structures for 1099 steps of smaller fragments without spin. Its barriers differed from our DFT code's by a mean 0.004 eV (0.6% of their mean size), and by at most 0.03."], "outcome": "The top is a saddle that was converged on DFT's forces, with a negative curvature along its mode. DFT relaxations from its two sides gave the structures before and after it. Those could stop at 0.05 eV/Å, so either may be a shelf and no true minimum.", "top_above_the_reactants_eV": {"rev-vdW-DF2": 1.19, "r²SCAN+rVV10": 1.29, "optB88-vdW": 1.3, "RPBE": 1.3, "range": "0.11 eV, 9% of their mean size (0.11 eV without RPBE)"}, "reaction_energy_eV": {"rev-vdW-DF2": -0.05, "r²SCAN+rVV10": 0.02, "optB88-vdW": 0.07, "RPBE": 0.06, "range": "0.12 eV, of values near zero (0.12 eV without RPBE)", "signs": "differ"}, "rates": {"about": "By transition-state theory, at kT/h over the highest in free energy of the top and the two sides, with no tunnelling, diffusion or count of equivalent paths. Where two fragments meet, a constant is per site, and is to be multiplied by both coverages. The adsorbate's atoms vibrate harmonically on a rigid slab, with imaginary modes and those under 50 cm⁻¹ raised to that, which understates the entropy of what is loosely bound.", "°C": [200, 300, 400], "forward": {"rev-vdW-DF2_zero_point_change_to_the_top_eV": -0.21, "rev-vdW-DF2_prefactor_over_the_top_at_300_°C_per_s": "1.1e+13", "log10_rate_constant_per_s": {"rev-vdW-DF2": [2.6, 4.5, 5.8], "r²SCAN+rVV10": [1.5, 3.6, 5.1], "optB88-vdW": [1.4, 3.5, 5.0], "RPBE": [1.3, 3.4, 4.9], "range": [1.3, 1.1, 0.9], "range_without_RPBE": [1.2, 1.0, 0.8]}}, "backward": {"rev-vdW-DF2_zero_point_change_to_the_top_eV": 0.01, "rev-vdW-DF2_prefactor_over_the_top_at_300_°C_per_s": "6.1e+12", "log10_rate_constant_per_s": {"rev-vdW-DF2": [-0.5, 1.8, 3.5], "r²SCAN+rVV10": [-0.9, 1.5, 3.2], "optB88-vdW": [-0.5, 1.8, 3.5], "RPBE": [-0.6, 1.8, 3.4], "range": [0.4, 0.3, 0.3], "range_without_RPBE": [0.4, 0.3, 0.3]}}}, "in_rev-vdW-DF2": {"apart": {"Mo(NH2)I*": "Mo to 4 Mo; I to 1 Mo; N to 1 Mo", "Mo(NH)I*": "Mo to 4 Mo; I to 1 Mo; N to 1 Mo", "H*": "H to 4 Mo"}, "along_the_path": {"before": {"eV_against_the_top_on_the_structures_mesh": -1.06, "parting_N3–H4_Å": 1.03, "bonded": "Mo to 4 Mo; I to 1 Mo; N to 1 Mo"}, "top": {"eV_against_the_top_on_the_structures_mesh": 0.0, "parting_N3–H4_Å": 1.44, "bonded": "Mo to 4 Mo; I to 1 Mo; N to 1 Mo; H to 1 Mo"}, "after": {"eV_against_the_top_on_the_structures_mesh": -1.19, "parting_N3–H4_Å": 2.93, "bonded": "Mo to 4 Mo; I to 1 Mo; N to 1 Mo; H to 4 Mo"}}, "at_the_top": {"bonds_to_the_slab_Å": {"Mo1–Mo(s)": [2.54, 2.72, 2.77, 2.94], "I2–Mo(s)": [2.87], "N3–Mo(s)": [2.12], "H4–Mo(s)": [1.93]}, "own_bonds_Å": {"Mo1–I2": 2.71, "Mo1–N3": 1.93, "N3–H5": 1.03}, "bader_charge_e": -0.61, "bader_charges_e": {"Mo1": 0.58, "I2": -0.42, "N3": -1.12, "H4": -0.02, "H5": 0.37}, "work_function_eV": {"clean": 4.15, "with_it": 4.04}, "d_band_centre_of_the_bonded_atoms_when_clean_eV": -0.3, "largest_move_of_a_slab_atom_Å": 0.19, "wavenumbers_cm-1": "1341i 45 63 94 104 157 210 234 391 489 626 637 964 1266 3354", "structure_Å": "Mo1 0.00 0.00 1.56; I2 1.86 1.69 2.57; N3 -1.32 -1.39 1.81; H4 -2.56 -1.76 1.18; H5 -1.22 -2.22 2.40; Mo(s) -1.36 -1.53 -0.31; Mo(s) 1.70 1.52 -0.29; Mo(s) -1.19 1.42 -0.18; Mo(s) 1.54 -1.39 -0.20"}}, "doubts": ["Some of these results are doubtful; see the notes after them."], "notes_on_the_results": {"doubts": ["Mo(NH2)I* had the program's warning on its electronic state: density in vacuum.", "Mo(NH)I* had the program's warning on its electronic state: density in vacuum.", "The top had the program's warning on its electronic state: density in vacuum."]}, "run_times": ["a search for a fragment's poses with the learned potential PET-MAD (113 atoms): 595 s on 16 vCPUs (Intel Xeon).", "a search for a step's saddles with the learned potential PET-MAD (113 atoms): 532 s on 16 vCPUs (AMD EPYC).", "rev-vdW-DF2 search for a saddle and its ends in our DFT code, with the learned potential PET-MAD choosing the steps (113 atoms): 4,138 s on 16 vCPUs (Intel Xeon).", "rev-vdW-DF2 relaxation of a slab in our DFT code (108 atoms): 56 s on 16 vCPUs (AMD EPYC).", "rev-vdW-DF2 single point on a slab in our DFT code, with a search for lower electronic states, 3 runs (108 to 113 atoms): 35 to 473 s each on 16 vCPUs (AMD EPYC, Intel Xeon).", "r²SCAN+rVV10 single point on a slab in our DFT code, with a search for lower electronic states, 2 runs (108 to 113 atoms): 184 to 332 s each on 16 vCPUs (AMD EPYC, Intel Xeon).", "optB88-vdW single point on a slab in our DFT code, with a search for lower electronic states, 2 runs (108 to 113 atoms): 202 to 247 s each on 16 vCPUs (Intel Xeon).", "RPBE single point on a slab in our DFT code, with a search for lower electronic states, 2 runs (108 to 113 atoms): 94 to 180 s each on 16 vCPUs (Intel Xeon).", "searches for saddles and their ends with a learned potential, and not DFT (113 atoms): 18 s on one shared H100.", "rev-vdW-DF2 force constants of an adsorbate by finite differences in our DFT code (113 atoms): 563 s on 16 vCPUs (AMD EPYC)."]}